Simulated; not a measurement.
{"formula": "TaCo5", "space_group": "Cmmm", "property": "magnetocrystalline anisotropy and orbital moments", "method": {"name": "r²SCAN with spin–orbit coupling, in the projected form, by second variation, summed by tetrahedra", "program": "dft", "known_error": "On 20 ferromagnetic metals in our tests, given their measured structures and orders, it had the measured easy direction for 16 and the anisotropy constant within a factor of two for 10, but another order can reverse its sign. r²SCAN has no unique form for spins that can tilt. On 60 random magnets with small cells, in the DFT code but with smearing, older PAW data and coarser k-meshes, the spin–orbit part in its multicollinear form, which we trust less, differed from the projected form's by a median of 21%, and had the other sign for 6. In the projected form, second variation came within 10% of self-consistent runs for 56 of the 58 of those that had both."}, "notes": ["The anisotropy field is 2K/M, the magnetic hardness is √(K/μ₀M²), and the bound on the energy product is for a coercivity as large as that field.", "With so heavy an element, second variation can be a third off a self-consistent result.", "The anisotropy is for 0 K, and includes the dipolar energy. We haven't tested the orbital moments against measurements.", "An element's sites are numbered as they come in the structure.", "The remaining notes are on the crystal's structure and ground state.", "r²SCAN puts the magnetic metals Cr, Fe and Co too low in energy beside many of their compounds, so one that has been made can seem unstable, most of all where that element is among its competing phases.", "r²SCAN can give a metal moments that are too large, or that the real one lacks, and can choose the wrong order."], "structure": {"cell": {"a": 3.558, "b": 10.997, "c": 3.574}, "sites": [["Ta", "2a", 0, 0, 0], ["Co", "2c", 0.5, 0, 0.5], ["Co", "4i", 0, 0.3246, 0], ["Co", "4j", 0, 0.1747, 0.5]], "relaxed_in": "r²SCAN", "starting_structure": "a calculated one from the Alexandria database"}, "values": {"anisotropy_constant_MJ_per_m3": 0.4, "anisotropy_energy_meV_per_magnetic_atom": 0.035, "easy_axis": "b", "hard_axis": "a", "direction_is_clear_of_the_k_point_error": true, "anisotropy_field_T": 0.93, "magnetic_hardness_parameter": 0.66, "bound_on_the_energy_product_kJ_per_m3": 232, "spin_magnetisation_T": 1.08, "orbital_moments_μB": {"spins along b": {"Ta": 0.012, "Co1": 0.043, "Co2": 0.075, "Co3": 0.075}, "spins along c": {"Ta": -0.011, "Co1": 0.041, "Co2": 0.074, "Co3": 0.063}}}, "ground_state": {"method": "r²SCAN", "program": "dft", "energy_above_hull_meV_per_atom": 62, "magnetic_order": "ferromagnetic"}, "notes_on_the_results": {"notes": ["Spin–orbit coupling is added to the collinear state by second variation. In r²SCAN the spin moments within atomic spheres are Ta −0.30, Co1 0.91, Co2 1.77, Co3 1.54 μB.", "The easiest direction is b. Spins along c cost 0.0350 meV per magnetic atom more, and along a, the hardest, 0.1340. The barrier between the first two is K = 0.40 MJ/m³, to within about 0.08 from the k-points and how they are summed.", "In meV per magnetic atom, the energy along c less that along b is made of +0.0322 from spin–orbit coupling in second variation with smearing, +0.0147 from removing the smearing and −0.0120 from the dipolar fields between the atoms (without a sample's shape). Half the change in each element's spin–orbit energy is Ta −0.0673, Co +0.0799. That splits what two elements cause together equally between them, and would add up to the first part if second order were exact. Here the shares add up to +0.0125, which is far from it, so they are at best a rough guide to which element causes the anisotropy.", "Orbital moments are means over a site's atoms, projected on orthogonalised (Löwdin) atomic orbitals, in second variation, and positive where parallel to the atom's spin.", "The dipolar part is summed over the spin density of the run without spin–orbit coupling. It leaves out each atom's field on itself, taking an atom to be all the points that lie nearest to it.", "In its projected form, r²SCAN sees the spin density only along the direction that is being tested, so a tilt of the spins away from that direction has no exchange field.", "The finest k-mesh has 15,552 points. The directions' energies are summed on it by tetrahedra, which have no smearing but converge more slowly with the k-mesh. The density, the spin and orbital moments and the elements' shares have a Gaussian smearing of 0.1 eV. The PAW data and the cutoff, of 561 eV, are the defaults of the DFT code."]}, "run_times": {"this_property": ["r²SCAN single point (6 atoms, 576 k-points, spin-polarised): 30 s on 4 vCPUs (Intel Xeon).", "NumPy and SciPy, dipolar sum over the spin density: 3 s on 4 vCPUs (Intel Xeon).", "r²SCAN single point with force-theorem magnetic anisotropy, continued from the converged state, 2 runs (6 atoms, 576 k-points, spin-polarised): 4.4 min (4,608-point k-mesh for the non-self-consistent bands) and 10 min (15,552-point k-mesh for the non-self-consistent bands) on 4 vCPUs (Intel Xeon).", "Together these used 61 vCPU-minutes."]}}